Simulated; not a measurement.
{"title": "On bare amorphous Al₂O₃, BCl₃ converts the oxide: one Al atom leaves with Cl ligands, and the rest of the reagent stays", "sort": "conversion", "process": "A model of a step in thermal atomic layer etching. Materials and reagents are varied systematically, so this pair needn't be a known or workable etch.", "surface": "bare amorphous Al₂O₃. The reacting atom is one of the top Al atoms, chosen for its low coordination. It starts with 3 O as neighbours.", "notation": "Each energy is that of its equation's right side less the left, so it's negative where energy is released. What isn't in square brackets is a gas.", "series": [{"series": "On oxides, BCl₃ converts the oxide: a metal atom leaves with Cl ligands, and the rest of the reagent stays", "what_changes": "the surface", "here": "bare amorphous Al₂O₃"}, {"series": "On bare amorphous Al₂O₃, a reagent converts the oxide: one Al atom leaves with Cl ligands, and the rest of the reagent stays", "what_changes": "the reagent", "here": "BCl₃"}], "method": {"slab": "The slab was cut from a glass that the learned potential PET-MAD-S 1.6 quenched from the melt, and that r²SCAN+rVV10 relaxed to zero stress. Its lower part is held, and carries three split water molecules. That potential placed the water, and annealed the slab, and r²SCAN+rVV10 then chose among several forms. For this record DFT relaxed all but the 52 held atoms of the slab's 99 (Al₃₆H₆O₅₇), in a periodic cell of 10.36 by 10.70 Å at 90° (1.11 nm²) that is 30 Å high.", "dft": "Plane-wave PAW DFT in our DFT code, with a cutoff of 570 eV (around which the plane waves fade out), the Γ point alone, Gaussian smearing of 0.02 eV and a dipole correction. Each gas is one molecule in a box, at the same cutoff. Structures were converged on r²SCAN+rVV10's own forces, to 0.03 eV/Å unless a doubt says otherwise, by our optimiser, in which a learned potential only chooses the next point. Each energy is then a single point with a search for lower electronic states, magnetic ones included. The values in HSE06-D3(BJ), rev-vdW-DF2, RPBE and ωB97M-V are such single points on r²SCAN+rVV10's structures, and not those methods' own minima or saddles. RPBE has no dispersion term, so can put a state that dispersion binds, as it does a large adsorbed molecule, far too high.", "search": "Each changed surface was searched with the potential PET-MAD-S 1.6, learned from r²SCAN without spin, with D3(BJ) added, in 432 relaxations from random starts, short hot dynamics, ligands placed anew and hops of anions. Only forms in which every ligand is whole and bonded to some metal atom or the new centre, and no other metal atom has moved by over 1.6 Å, were counted. Those counts include a deeper search, from new starts and with more moves of anions, for the surface with 1 B in place of its Al atom. Molecules' shapes and spins were searched with the learned potential OrbMol-v2. DFT relaxed the lowest one or few of each, and its own lowest is given. A lower form may exist."}, "known_errors": ["This sort of step hasn't been checked against measurements on surfaces.", "A search with twice the effort and another seed led DFT to a form of one of the changed surfaces over 0.1 eV lower in 11 of 46 repeated cases (by up to 1.33 eV). Those repeats were made without any deeper search. On halides, slabs with 1.5 to 2.1 times the atoms changed 12 cases' energies by 0.076 eV on average (2.1% of their mean size), and by at most 0.22. VASP, on the same structures and where it found the same total moments, changed 26 cases' energies by 0.035 eV on average (1.3% of their mean size), and by at most 0.18. A finer k-mesh changed 24 cases' energies by 0.007 eV on average (0.2% of their mean size), and by at most 0.08.", "With two or more ligands on the atom, one search alone can miss a far lower form. ", "Molecules and crystals passed our check of the changes between like cases, against measured or tabulated enthalpies, which include the vibrations that these energies lack. r²SCAN+rVV10's mean errors, with their shares of the enthalpies' mean size, were 0.17 eV (5%) for 19 sublimations of halides, 0.10 eV (9%) for 13 gaseous dimers and adducts, 0.31 eV (33%) for 9 gas reactions that each exchange two to four F for Cl (half of it from InF₃ alone) and 0.33 eV (35%) for 4 reactions that form gaseous acetylacetonates. In the first two groups its values mostly lie above the enthalpies. On r²SCAN+rVV10's structures the four shares were 4, 8, 50 and 52% in HSE06-D3(BJ); 11, 10, 39 and 46% in rev-vdW-DF2; 43, 42, 41 and 53% in RPBE; 4, 5, 35 and 24% in ωB97M-V.", "Energies are electronic ones, extrapolated to no smearing, with no zero-point, thermal or entropy terms and no spin–orbit coupling. They hold for this slab and coverage, and the slab's size wasn't varied for this case.", "These are differences between minima. No barrier was calculated, nor any decomposition of the ligands, and each gas is the one written molecule, though some would condense or form larger ones.", "A conversion counts from the free reagent and the bare surface, so it includes the binding of all that stays. The merely adsorbed reagent may lie far lower, so a negative value doesn't show that the oxide is etched."], "doubts": ["This is one patch of 1.1 nm² of one glass, whose sites differ from each other and from other patches'."], "values": [{"quantity": "energy of the conversion", "definition": "[the starting surface] + BCl₃ → [the surface with 1 B in place of its Al atom] + AlCl₃", "eV": {"r²SCAN+rVV10": -1.39, "HSE06-D3(BJ)": -1.34, "rev-vdW-DF2": -1.37, "RPBE": -1.54, "ωB97M-V": -1.46}, "agreement": "The 4 methods with dispersion agree on the sign, and span 0.12 eV, or 9% of r²SCAN+rVV10's value. RPBE, without dispersion, has the same sign as r²SCAN+rVV10."}], "states": {"about": "All of these are r²SCAN+rVV10's, unless a key names another method. An atom's number is its place in the cell, and a bonded neighbour is any atom within about 1.3 times the sum of the covalent radii. A slab's gap and edges are those of the whole thin slab at its k-points, surface states and underside included, so they aren't the material's own. Where a molecule has no bound empty level, its LUMO is a state of its box. The dipole is the whole cell's, and is positive where its positive end is on top. Numbers differ from state to state. Positions are those of the reacting atom, its ligands and their bonded neighbours, or of the atoms around a vacancy, with the vacuum along +z.", "each": [{"state": "the starting surface", "formula": "Al₃₆H₆O₅₇", "bonded_neighbours_Å": {"Al88": "O71 1.67, O82 1.67, O61 1.76"}, "bonds_that_tie_it_to_the_surface_Å": {"Al88": [1.67, 1.67, 1.76]}, "bader_charges_e": {"Al88": 2.54}, "gap_eV": {"r²SCAN+rVV10": 4.33, "HSE06-D3(BJ)": 5.39}, "band_edges_from_the_vacuum_eV": {"r²SCAN+rVV10": {"highest_filled": -7.2, "lowest_empty": -2.87}, "HSE06-D3(BJ)": {"highest_filled": -8.03, "lowest_empty": -2.64}}, "dipole_e_Å": -0.65, "positions_Å": "O61 0.70 5.59 14.79; O71 -1.60 6.80 16.09; O82 1.18 8.15 15.52; Al88 -0.02 6.99 15.59"}, {"state": "BCl₃", "formula": "BCl₃", "bonded_neighbours_Å": {"B1": "Cl4 1.74, Cl3 1.74, Cl2 1.74"}, "bader_charges_e": {"B1": 2.12, "Cl4": -0.71}}, {"state": "the surface with 1 B in place of its Al atom", "formula": "Al₃₅BH₆O₅₇", "bonded_neighbours_Å": {"B99": "O71 1.34, O82 1.37, O61 1.47"}, "bonds_that_tie_it_to_the_surface_Å": {"B99": [1.34, 1.37, 1.47]}, "bader_charges_e": {"B99": 2.42}, "gap_eV": {"r²SCAN+rVV10": 4.35, "HSE06-D3(BJ)": 5.42}, "band_edges_from_the_vacuum_eV": {"r²SCAN+rVV10": {"highest_filled": -7.21, "lowest_empty": -2.86}, "HSE06-D3(BJ)": {"highest_filled": -8.05, "lowest_empty": -2.63}}, "dipole_e_Å": -0.65, "positions_Å": "O61 0.70 5.67 14.77; O71 -1.13 6.90 15.72; O82 1.07 7.91 15.36; B99 0.15 6.90 15.35"}, {"state": "AlCl₃", "formula": "AlCl₃", "bonded_neighbours_Å": {"Al1": "Cl3 2.07, Cl2 2.07, Cl4 2.07"}, "bader_charges_e": {"Al1": 2.44, "Cl2": -0.81, "Cl3": -0.81, "Cl4": -0.81}, "homo_lumo_gap_eV": {"r²SCAN+rVV10": 6.52, "HSE06-D3(BJ)": 7.15}, "positions_Å": "Al1 7.82 7.93 7.70; Cl2 9.74 7.46 7.12; Cl3 6.27 7.79 6.35; Cl4 7.44 8.53 9.64"}]}, "run_times": ["r²SCAN+rVV10 relaxation in our DFT code, with the learned potential PET-MAD choosing the steps, 2 runs (99 atoms): 58 to 83 s each on 16 vCPUs (AMD EPYC).", "r²SCAN+rVV10 single point in our DFT code, with a search for lower electronic states, 2 runs (99 atoms): 44 to 62 s each on 16 vCPUs (AMD EPYC).", "search for low forms with the learned potential PET-MAD and D3(BJ), 4 runs (99 to 101 atoms): 1,839 to 3,336 s each on 16 vCPUs (AMD EPYC, Intel Xeon).", "search for low forms with the learned potential PET-MAD and D3(BJ), 2 runs (99 atoms): 2,168 to 2,262 s each on 32 vCPUs (AMD EPYC).", "rev-vdW-DF2 single point in our DFT code, with a search for lower electronic states, 2 runs (99 atoms): 31 to 41 s each on 16 vCPUs (AMD EPYC).", "RPBE single point in our DFT code, with a search for lower electronic states, 2 runs (99 atoms): 29 to 36 s each on 16 vCPUs (AMD EPYC).", "HSE06-D3(BJ) single point in our DFT code, with a search for lower electronic states (99 atoms): 18 s on one H200.", "ωB97M-V single point in our DFT code, with a search for lower electronic states (99 atoms): 24 s on one H200.", "search for a molecule's low forms with the learned potential OrbMol-v2, 2 runs (4 atoms): 10 s each on 8 vCPUs (AMD EPYC).", "r²SCAN+rVV10 relaxation of a molecule in our DFT code, with the learned potential OrbMol-v2 choosing the steps, 2 runs (4 atoms): 14 to 15 s each on 16 vCPUs (AMD EPYC).", "r²SCAN+rVV10 single point of a molecule in our DFT code, with a search for lower electronic states, 2 runs (4 atoms): 30 to 34 s each on 8 vCPUs (AMD EPYC).", "rev-vdW-DF2 single point of a molecule in our DFT code, with a search for lower electronic states, 2 runs (4 atoms): 20 to 22 s each on 8 vCPUs (AMD EPYC).", "RPBE single point of a molecule in our DFT code, with a search for lower electronic states, 2 runs (4 atoms): 10 to 15 s each on 8 vCPUs (AMD EPYC).", "HSE06-D3(BJ) single point of a molecule in our DFT code, with a search for lower electronic states, 2 runs (4 atoms): 23 s each on 8 vCPUs (AMD EPYC).", "ωB97M-V single point of a molecule in our DFT code, with a search for lower electronic states, 2 runs (4 atoms): 54 to 93 s each on 8 vCPUs (AMD EPYC).", "HSE06-D3(BJ) single point in our DFT code, with a search for lower electronic states (99 atoms): 261 s on 16 vCPUs (Intel Xeon).", "ωB97M-V single point in our DFT code, with a search for lower electronic states (99 atoms): 812 s on 16 vCPUs (AMD EPYC 9755)."]}